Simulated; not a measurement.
{"formula": "BaCuPS4", "space_group": "I-4", "property": "relaxed structure and formation energy", "method": {"name": "r²SCAN+rVV10", "program": "dft"}, "notes": ["A learned potential took the relaxation's first steps, and DFT finished it. No distortion of lower symmetry was looked for, except any that an order of spins or orbitals brings, so the crystal may be unstable against one.", "The hull is built from a list of measured and predicted phases of these elements, in the same method. Most of those were relaxed by a learned potential and then loosely by DFT, which in a few left the potential's cell as it was.", "In our tests the cohesive energies of 22 transition metals missed by 0.4 eV per atom on average, and a compound carries its elements' errors in proportion.", "The formation energy is relative to bcc Ba, fcc Cu, black P (measured enthalpies usually start from red P or else from white P, which lies higher) and orthorhombic S₈.", "Our list of phases has no other structure of this formula, so none was compared.", "r²SCAN+rVV10 puts Cu's and Ag's filled d levels too high, so such a compound's gap is typically 0.6 to 1.1 eV too narrow, and can close."], "structure": {"cell": {"a": 6.807, "c": 7.751}, "sites": [["Ba", "2a", 0, 0, 0], ["Cu", "2b", 0, 0, 0.5], ["P", "2c", 0, 0.5, 0.25], ["S", "8g", 0.1367, 0.2659, 0.3714]], "relaxed_in": "r²SCAN+rVV10", "before_relaxation": {"source": "a calculated one from the Alexandria database", "space_group": "I-4", "cell": {"a": 6.817, "c": 8.123}, "sites": [["Ba", "2a", 0, 0, 0], ["Cu", "2b", 0, 0, 0.5], ["P", "2c", 0, 0.5, 0.25], ["S", "8g", 0.1358, 0.2656, 0.3685]]}}, "values": {"formation_energy_eV_per_atom": -0.957, "energy_above_hull_meV_per_atom": 128, "cohesive_energy_eV_per_atom": 4.13, "band_gap_eV": 2.26, "gap_is_direct": false, "least_direct_gap_eV": 2.31, "density_g_per_cm3": 3.33, "volume_Å3_per_atom": 25.65, "magnetic_order": "none", "dimensions_of_bonding": 3, "is_polar": false, "nearest_neighbours_Å": {"P–S": 2.07, "Cu–S": 2.27, "Ba–S": 3.11}, "neighbours": {"Ba": "8 S (4 at 3.11 and 4 at 3.53 Å)", "Cu": "4 S at 2.27 Å [CuS₄, with angles of 101 and 128°]", "P": "4 S at 2.07 Å", "S": "1 P at 2.07 Å, 1 Cu at 2.27 Å (P–S–Cu 129°) and 2 Ba at 3.11 and 3.53 Å"}, "shortest_distances_of_other_pairs_Å": {"Ba–Cu": 3.88, "Ba–P": 3.92}, "lowest_mixture_of_other_formulas": [{"formula": "Ba2P2S6", "space_group": "P2_1/c", "share_of_atoms": 0.714, "formation_energy_eV_per_atom": -1.402, "structure_is_from": "the Materials Project"}, {"formula": "CuS", "space_group": "R-3m", "share_of_atoms": 0.286, "formation_energy_eV_per_atom": -0.291, "structure_is_from": "our own calculations"}], "energy_above_that_mixture_meV_per_atom": 128}, "notes_on_the_results": {"notes": ["Through its 8 S, Ba shares edges with 2 Cu and 4 P, and corners with 8 Ba and 4 Cu. Through its 4 S, Cu shares edges with 2 Ba, and corners with 4 Ba and 4 P. Through its 4 S, P shares edges with 4 Ba, and corners with 4 Cu.", "The CuS in the mixture lies 8 meV per atom below a measured form, which is in space group P6_3/mmc (COD 9009723).", "No moments survive from a start with parallel spins.", "The band gap is indirect, from Γ to a point near k = (0.79, 0.19, 0). The least direct gap lies at a point near k = (0.16, 0.76, 0). Here k is in the reciprocal axes of the conventional cell."], "on_the_method": {"known_error": "On compounds with a large volume per atom in our tests, it missed measured formation enthalpies by 0.06 eV per atom and volumes by 1.7% on average. Its competing phases and elements may have used any of our builds. Put on one zero, their energies agreed within 0.13 meV per atom in nine of ten, but about one magnetic run in fifty ended in another state."}}, "run_times": {"relaxation_and_ground_state": ["The learned potential PET-MAD, first guess at the structure, which DFT may not use (7 atoms): 12 s on 4 vCPUs (AMD EPYC).", "r²SCAN+rVV10 single point, 2 runs (7 atoms): 11 s (4×4×4 k-mesh, spin-polarised) and 14 s (6×6×6 k-mesh) on 4 vCPUs (AMD EPYC).", "r²SCAN+rVV10 relaxation (7 atoms, 4×4×4 k-mesh, 6 steps): 15 s on 4 vCPUs (AMD EPYC).", "r²SCAN+rVV10 single point with band energies, 3 runs (7 atoms, 4×4×4 k-mesh): from 11 s (bands at 30 k-points) to 17 s (bands at 55 k-points) on 4 vCPUs (AMD EPYC), summing to 42 s.", "Together these used 6.3 vCPU-minutes."]}}